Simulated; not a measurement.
{"material": "amorphous SiO₂/largely crystalline HfO₂ with an oxide layer of 75% Pa and 25% In", "family": "dipole layers between amorphous silica and largely crystalline hafnia", "design": {"dopant": "In", "codopant": "Pa", "share": 75}, "added_cations_1e14_per_cm2": {"In": 1.81, "Pa": 5.44}, "method": "Learned potentials made this structure. NEP89 quenched the two films, and PET-MAD relaxed them, and then, with every mass set to 25 u, melted the middle of the stack at 5000 K, held it at 3200 K for 4.5 ps, cooled it to 1400 K in 9 ps and then to 100 K, and relaxed it. r²SCAN at 500 eV (PAW, Γ point, dipole correction) then relaxed it for up to 12 steps, towards 0.12 eV/Å. Atoms tagged 0 stayed where the potentials put them, and those tagged 2 moved as one body. The undoped stacks' and crystalline oxides' values were calculated beforehand in the DFT code, with the same PAW files. A threshold shift is the vacuum step of a blank, which is the same stack with a layer of HfO₂, less this stack's.", "check_against_measurements": "This method missed its check: for six elements, differences between mean shifts were 0.32 V off, where 0.25 was allowed and predicting no change gives 0.44. That supports a large change's direction, and not its size. The other quantities are unchecked. No measured shift was compared for In. No measured shift was compared for Pa.", "limits": "There is no silicon channel, gate metal or fixed charge, and the layer was put at the interface by hand. The potentials have no explicit long-range electrostatics. PET-MAD's energies favour large dipoles more than r²SCAN's do, so it probably exaggerates differences between layers. The slab's free faces can set its gap. The melt's height is fixed by an assumed volume for each oxide, which the added thickness mostly repeats.", "note": "This is one small glass. Its step scatters from glass to glass by 0.6 to 1.2 V, depending on the layer, so only the mean of many is a prediction. A state's shares are as the DFT code divides it among the atoms, and another division would give other shares.", "zero_of_the_shifts": "The blank only adds HfO₂ to HfO₂, which should shift nothing, yet its vacuum step lies 0.26 ± 0.05 V from that of the stack with no layer, for an unknown cause. So the zero of these shifts is unsure by about that much, and those from the blank were mostly more negative than the measured ones. This layer's mean shift is negative from the blank and positive from the stack with no layer, so the calculation doesn't show which way it moves a threshold.", "threshold_shift_of_all_cells_V": {"mean": -0.176, "standard_error": 0.06, "cells": 127, "mean_from_the_stack_with_no_layer": 0.085}, "r2SCAN": {"vacuum_step_hafnia_less_silica_eV": -2.104, "slab_gap_eV": 2.408, "highest_filled_state_shares": {"O": 0.94, "Si": 0.05, "Hf": 0.0, "Pa": 0.0, "In": 0.0}, "lowest_empty_state_shares": {"O": 0.11, "Si": 0.0, "Hf": 0.01, "Pa": 0.89, "In": 0.0}, "threshold_shift_V": 1.013, "largest_force_left_eV_per_angstrom": 0.081, "dopants": {"In": {"effective_coordination_number": 3.85, "oxygen_bond_angstrom": 2.079, "share_of_its_oxygens_on_Si": 0.62, "share_of_its_oxygens_on_Hf": 0.25}, "Pa": {"effective_coordination_number": 5.53, "oxygen_bond_angstrom": 2.186, "share_of_its_oxygens_on_Si": 0.21, "share_of_its_oxygens_on_Hf": 0.54}}, "Si_O_Si_bridges": 43, "oxygens_on_one_Si": 11, "O_O_bonds": 0}, "structure_from_the_learned_potentials": {"cell_angstrom": [10.5, 10.5, 30.0], "elements": "O O O Si O O Si Si O O O O O O Si O O Si Si O O O Si O O Si Si Si Si O O O Si Si O O O O O O O O O Si O Si O O O O O O Si Si Si O Si O Si O Si O O Si O Si Si O O O O O O O Hf Hf O O O Hf O O O Hf O Hf Hf O O O O Hf O Hf O O Hf O Hf O Hf O O Hf O Hf O O O O O O Hf O O O O Hf Hf Hf O O O O O Hf O Hf O O O Hf Hf Hf O O Hf O Hf O O O O O Pa Pa Pa O O O O Pa Pa O O Pa In O O O O O O O O In O O O O", "tags": "01010100010011000111100111110000001010000111001100110011100000001111001121211112211112222111111121111222212212222111221122211112121121122122112111111111111111111111111111", "positions_angstrom": [[1.491, 1.993, 8.929], [9.344, 5.784, 12.373], [9.067, 2.102, 5.423], [4.009, 8.795, 12.015], [9.126, 8.83, 7.58], [7.366, 7.213, 19.991], [10.117, 4.784, 8.304], [3.852, 3.66, 6.592], [1.049, 8.034, 7.647], [3.368, 7.987, 10.63], [8.272, 7.332, 5.58], [5.706, 0.946, 8.15], [7.183, 2.22, 9.729], [0.138, 10.226, 9.099], [5.2, 6.271, 7.206], [8.322, 10.027, 5.385], [3.523, 3.583, 8.152], [0.497, 1.102, 9.865], [5.547, 0.389, 15.12], [7.916, 7.054, 16.724], [4.916, 7.152, 16.609], [2.605, 4.09, 5.679], [10.39, 8.672, 8.583], [1.381, 0.818, 11.214], [7.735, 7.034, 10.662], [8.264, 2.532, 10.866], [7.739, 0.174, 12.968], [8.614, 5.681, 10.922], [1.323, 4.971, 6.054], [8.034, 4.657, 5.777], [4.728, 7.453, 6.2], [4.507, 6.543, 8.654], [7.152, 0.854, 8.901], [3.943, 8.838, 6.496], [7.747, 3.964, 13.689], [4.949, 4.838, 6.502], [9.945, 5.164, 9.893], [9.481, 3.463, 7.6], [6.614, 1.457, 5.704], [8.233, 0.871, 7.682], [0.058, 4.29, 5.314], [7.426, 10.107, 9.912], [9.292, 5.625, 14.971], [4.318, 8.033, 9.257], [1.112, 4.947, 7.682], [1.286, 8.006, 6.035], [9.731, 2.044, 10.326], [3.595, 2.076, 10.311], [4.82, 10.1, 6.07], [6.773, 6.34, 7.467], [7.99, 4.151, 11.002], [0.068, 7.745, 9.921], [9.26, 3.594, 5.983], [5.319, 1.043, 6.559], [2.661, 3.07, 9.407], [3.167, 8.354, 13.341], [2.931, 1.236, 11.531], [9.29, 6.03, 7.665], [9.034, 8.709, 5.956], [0.013, 8.662, 5.306], [8.076, 6.075, 6.584], [2.578, 8.879, 5.646], [1.52, 6.485, 5.557], [8.101, 0.973, 6.059], [5.59, 8.485, 11.968], [9.165, 4.753, 13.631], [6.911, 8.679, 10.842], [5.803, 8.481, 9.563], [3.565, 8.89, 8.075], [4.25, 2.17, 6.163], [3.773, 10.396, 11.823], [7.89, 9.306, 12.133], [6.895, 5.389, 23.987], [9.809, 0.418, 16.672], [4.183, 5.626, 24.087], [3.47, 8.757, 20.223], [1.893, 0.086, 20.457], [1.981, 8.603, 18.971], [4.05, 10.293, 15.421], [4.299, 1.723, 24.126], [8.207, 0.274, 24.129], [6.839, 4.062, 16.665], [2.715, 3.41, 17.553], [8.444, 8.954, 20.153], [4.256, 4.654, 14.743], [6.964, 7.316, 23.301], [1.4, 3.582, 22.518], [5.261, 7.339, 24.52], [10.48, 3.506, 24.106], [7.594, 9.194, 18.222], [9.67, 10.499, 19.8], [8.691, 4.946, 16.716], [7.694, 5.141, 18.64], [0.914, 10.432, 18.704], [8.299, 1.414, 21.811], [9.998, 7.241, 19.977], [9.557, 9.096, 23.922], [2.571, 6.92, 21.166], [3.815, 5.355, 20.294], [1.811, 5.246, 15.369], [9.194, 1.992, 20.101], [8.023, 8.074, 24.694], [8.31, 6.199, 22.156], [9.173, 5.126, 23.681], [5.69, 1.972, 22.694], [6.25, 3.567, 18.837], [2.713, 2.132, 23.045], [4.893, 5.413, 22.272], [0.3, 1.883, 21.909], [2.328, 5.038, 23.524], [2.977, 0.015, 24.286], [8.482, 9.029, 22.212], [6.385, 3.894, 22.539], [2.099, 7.522, 16.571], [3.389, 9.566, 22.041], [7.532, 3.922, 20.886], [10.256, 6.786, 24.167], [4.172, 8.952, 23.756], [3.387, 1.76, 16.578], [6.246, 0.288, 18.48], [4.63, 3.673, 24.601], [5.491, 0.033, 24.247], [8.018, 3.313, 23.585], [7.585, 1.961, 18.885], [5.062, 1.928, 17.986], [8.822, 5.551, 20.334], [6.895, 10.271, 20.439], [9.384, 1.818, 23.464], [2.17, 4.003, 20.626], [0.205, 0.368, 24.074], [10.441, 8.476, 15.063], [1.17, 3.862, 18.838], [6.827, 0.133, 22.621], [0.78, 7.139, 18.35], [10.247, 8.75, 17.784], [2.876, 7.366, 23.982], [1.686, 0.236, 22.553], [4.697, 7.152, 19.803], [1.292, 6.843, 22.775], [5.797, 8.787, 22.353], [5.05, 3.738, 20.437], [0.056, 5.198, 22.102], [0.834, 8.812, 22.89], [4.735, 9.589, 18.866], [8.836, 9.107, 16.139], [10.406, 1.718, 15.046], [3.403, 5.552, 16.611], [1.869, 5.826, 12.502], [10.402, 5.31, 17.883], [5.075, 1.975, 15.233], [2.919, 2.334, 12.736], [6.232, 7.17, 18.192], [2.083, 9.072, 15.107], [8.766, 0.234, 14.255], [1.179, 0.204, 14.218], [2.201, 4.153, 13.553], [6.105, 3.722, 14.783], [2.091, 0.319, 17.059], [6.252, 0.189, 13.695], [4.894, 5.119, 18.316], [9.932, 3.877, 19.975], [2.131, 4.319, 10.299], [7.944, 1.603, 12.18], [10.393, 3.607, 13.546], [2.017, 2.529, 15.232], [1.407, 6.293, 10.544], [2.336, 5.739, 18.689], [0.504, 1.96, 18.826], [9.559, 3.13, 16.244], [6.547, 10.456, 16.342]]}, "structure_after_r2SCAN": {"cell_angstrom": [10.5, 10.5, 30.0], "elements": "O O O Si O O Si Si O O O O O O Si O O Si Si O O O Si O O Si Si Si Si O O O Si Si O O O O O O O O O Si O Si O O O O O O Si Si Si O Si O Si O Si O O Si O Si Si O O O O O O O Hf Hf O O O Hf O O O Hf O Hf Hf O O O O Hf O Hf O O Hf O Hf O Hf O O Hf O Hf O O O O O O Hf O O O O Hf Hf Hf O O O O O Hf O Hf O O O Hf Hf Hf O O Hf O Hf O O O O O Pa Pa Pa O O O O Pa Pa O O Pa In O O O O O O O O In O O O O", "tags": "01010100010011000111100111110000001010000111001100110011100000001111001121211112211112222111111121111222212212222111221122211112121121122122112111111111111111111111111111", "positions_angstrom": [[1.491, 1.993, 8.929], [9.573, 5.856, 12.256], [9.067, 2.102, 5.423], [4.177, 8.875, 11.982], [9.126, 8.83, 7.58], [7.814, 7.572, 19.905], [10.117, 4.784, 8.304], [3.852, 3.66, 6.592], [1.049, 8.034, 7.647], [3.499, 8.091, 10.645], [8.272, 7.332, 5.58], [5.706, 0.946, 8.15], [7.239, 2.239, 9.715], [0.145, 10.215, 9.145], [5.2, 6.271, 7.206], [8.322, 10.027, 5.385], [3.523, 3.583, 8.152], [0.539, 1.094, 9.887], [5.892, 0.579, 15.065], [8.381, 7.38, 16.608], [5.396, 7.426, 16.494], [2.605, 4.09, 5.679], [10.39, 8.672, 8.583], [1.477, 0.826, 11.214], [7.796, 7.037, 10.665], [8.317, 2.561, 10.852], [7.979, 0.185, 12.903], [8.683, 5.699, 10.897], [1.323, 4.971, 6.054], [8.034, 4.657, 5.777], [4.728, 7.453, 6.2], [4.507, 6.543, 8.654], [7.152, 0.854, 8.901], [3.943, 8.838, 6.496], [8.372, 3.885, 13.791], [4.949, 4.838, 6.502], [9.969, 5.138, 9.881], [9.481, 3.463, 7.6], [6.614, 1.457, 5.704], [8.233, 0.871, 7.682], [0.058, 4.29, 5.314], [7.45, 10.128, 9.912], [9.693, 5.898, 14.834], [4.386, 8.056, 9.24], [1.112, 4.947, 7.682], [1.286, 8.006, 6.035], [9.796, 2.064, 10.36], [3.651, 2.068, 10.237], [4.82, 10.1, 6.07], [6.773, 6.34, 7.467], [8.03, 4.184, 11.058], [0.066, 7.717, 9.904], [9.26, 3.594, 5.983], [5.319, 1.043, 6.559], [2.668, 3.062, 9.393], [3.433, 8.49, 13.388], [3.03, 1.274, 11.498], [9.29, 6.03, 7.665], [9.034, 8.709, 5.956], [0.013, 8.662, 5.306], [8.076, 6.075, 6.584], [2.578, 8.879, 5.646], [1.52, 6.485, 5.557], [8.101, 0.973, 6.059], [5.753, 8.549, 11.953], [9.621, 4.914, 13.577], [7.017, 8.695, 10.804], [5.895, 8.444, 9.523], [3.565, 8.89, 8.075], [4.25, 2.17, 6.163], [3.924, 10.475, 11.814], [8.096, 9.321, 12.059], [7.343, 5.762, 23.861], [10.128, 0.768, 16.506], [4.631, 5.999, 23.961], [3.932, 9.092, 20.121], [2.337, 0.46, 20.35], [2.456, 8.982, 18.846], [4.398, 10.539, 15.408], [4.747, 2.096, 24.0], [8.655, 0.647, 24.003], [7.317, 4.34, 16.566], [3.171, 3.768, 17.403], [8.9, 9.307, 20.038], [4.734, 4.837, 14.659], [7.412, 7.689, 23.174], [1.848, 3.955, 22.392], [5.709, 7.712, 24.394], [10.928, 3.879, 23.98], [8.015, 9.478, 18.113], [10.1, 10.872, 19.685], [9.155, 5.28, 16.623], [8.11, 5.529, 18.516], [1.35, 10.799, 18.624], [8.736, 1.792, 21.69], [10.456, 7.622, 19.88], [10.005, 9.47, 23.796], [3.0, 7.287, 21.022], [4.26, 5.696, 20.162], [2.34, 5.496, 15.197], [9.646, 2.368, 19.992], [8.471, 8.447, 24.567], [8.758, 6.572, 22.03], [9.621, 5.499, 23.554], [6.138, 2.346, 22.567], [6.691, 3.897, 18.712], [3.161, 2.506, 22.919], [5.341, 5.786, 22.146], [0.734, 2.273, 21.773], [2.776, 5.412, 23.398], [3.425, 0.388, 24.16], [8.93, 9.403, 22.086], [6.833, 4.268, 22.412], [2.554, 7.775, 16.481], [3.842, 9.944, 21.914], [7.992, 4.296, 20.761], [10.704, 7.159, 24.04], [4.62, 9.326, 23.63], [3.773, 2.089, 16.452], [6.679, 0.627, 18.383], [5.078, 4.046, 24.475], [5.939, 0.407, 24.12], [8.466, 3.686, 23.459], [8.023, 2.309, 18.778], [5.485, 2.262, 17.889], [9.261, 5.924, 20.22], [7.345, 10.626, 20.314], [9.832, 2.191, 23.337], [2.609, 4.363, 20.489], [0.653, 0.741, 23.948], [10.84, 8.71, 15.065], [1.609, 4.224, 18.7], [7.275, 0.506, 22.495], [1.246, 7.521, 18.262], [10.704, 9.132, 17.675], [3.324, 7.739, 23.856], [2.134, 0.61, 22.427], [5.157, 7.489, 19.712], [1.74, 7.217, 22.649], [6.245, 9.16, 22.227], [5.505, 4.089, 20.322], [0.494, 5.559, 21.965], [1.282, 9.186, 22.763], [5.195, 9.901, 18.749], [9.201, 9.404, 16.049], [10.739, 2.042, 14.949], [3.864, 5.886, 16.472], [2.167, 5.973, 12.392], [10.854, 5.714, 17.754], [5.482, 2.185, 15.098], [3.094, 2.408, 12.668], [6.682, 7.483, 18.112], [2.424, 9.373, 15.081], [9.077, 0.308, 14.139], [1.507, 0.47, 14.214], [2.697, 4.345, 13.423], [6.582, 3.904, 14.712], [2.471, 0.677, 16.95], [6.518, 0.156, 13.67], [5.351, 5.481, 18.203], [10.369, 4.256, 19.798], [2.163, 4.297, 10.326], [8.01, 1.648, 12.167], [10.921, 3.869, 13.48], [2.369, 2.801, 15.125], [1.396, 6.271, 10.514], [2.798, 6.078, 18.548], [0.963, 2.316, 18.718], [10.113, 3.491, 16.227], [6.934, 10.742, 16.277]]}, "run_times": ["melt and quench of 2 cells with the learned potential PET-MAD, 64 runs (170 atoms): 4,447 to 6,312 s each on 4 vCPUs (AMD EPYC).", "r²SCAN relaxation, 128 runs (170 atoms): 335 to 3,341 s each on 16 vCPUs (AMD EPYC, Intel Xeon).", "HSE06 single point, 4 runs (170 atoms): 583 to 734 s each on 16 vCPUs (AMD EPYC)."]}